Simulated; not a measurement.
{"formula": "BaIrO4", "space_group": "P-1", "property": "altermagnetism and spin splitting", "method": {"name": "r²SCAN", "program": "dft", "known_error": "Its classing of a given order agreed with a second analysis for all 137 antiferromagnets in our tests, so it is as sure as the calculated order and structure."}, "notes": ["These values belong to the calculated collinear order, which may well not be the real one, and another order would have others.", "The values leave out spin–orbit coupling.", "The remaining notes are on the crystal's structure and ground state.", "The magnetic orders were compared without spin–orbit coupling, which is strong on Ir, and can change which is lowest.", "r²SCAN can choose the wrong magnetic order, or give one to a crystal that really has none."], "caution": "The crystal's structure or ground state is in some doubt; see the notes after the results.", "values": {"is_altermagnet": false, "largest_spin_moment_within_a_sphere_μB": 0.32}, "structure": {"cell": {"a": 5.677, "b": 6.207, "c": 6.346, "alpha": 102.33, "beta": 109.86, "gamma": 100.52}, "sites": [["Ba", "2i", 0.1447, 0.2479, 0.3365], ["Ir", "2i", 0.4966, 0.2516, 0.9962], ["O", "2i", 0.2091, 0.139, 0.7269], ["O", "2i", 0.3077, 0.9627, 0.0667], ["O", "2i", 0.3224, 0.6602, 0.6849], ["O", "2i", 0.3229, 0.5075, 0.0783]], "relaxed_in": "r²SCAN", "starting_structure": "a calculated one from the Alexandria database"}, "ground_state": {"method": "r²SCAN", "program": "dft", "energy_above_hull_meV_per_atom": 71, "magnetic_order": "antiferromagnetic", "kind_of_order_is_decided_in_this_method": false}, "notes_on_the_results": {"notes": ["In the calculated order, spins are parallel out to 3.07 Å, and opposed in all of the Ir–Ir pairs at 3.14 Å. The real crystal's pattern can be another.", "It isn't an altermagnet, since a translation takes one spin's atoms to the other's, which makes the two spins' bands the same at every k-point. None of the orders that were searched is one.", "The remaining notes are on the crystal's structure and ground state.", "The crystal's relaxation began in space group C2/c with 12 atoms in the primitive cell, and didn't keep that symmetry.", "The magnetic order is undecided, since the lowest states are too close to rank with confidence.", "Without a U, the gap in r²SCAN of a compound with moments on an open d shell can be several times too narrow."]}}